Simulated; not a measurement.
{"material": "amorphous Ta₀.₈Dy₀.₂O₂.₃ on 4H-SiC", "family": "amorphous insulators on GaN and silicon carbide", "design": {"channel": "4H-SiC", "host": "Ta", "guest": "Dy", "share": 0.2, "nitrogen": 0}, "what": "one cell of amorphous Ta₀.₈Dy₀.₂O₂.₃", "formula": "Dy6Ta24O69", "method": "Quenched from the melt with the learned potential PET-MAD, which also gave the vibrations, and relaxed with its cell in r²SCAN (our DFT code). The gap with vibrations is from one snapshot, so its difference from the gap at rest is noisy. A gap is at Γ. It passes over one filled level for every 20 anions, and up to as many empty ones that are spread over fewer than ten atoms. The optical permittivity is from r²SCAN in VASP.", "check_against_measurements": {"summary": "Barriers for holes were compared with 18 photoemission values from three groups, mostly of simple oxides on GaN. A change of insulator within one group's values was 0.63 eV off, against 1.03 eV for predicting no change, but among the metal oxides alone it was hardly better than predicting no change. Barriers for electrons failed the same check (1.6 eV off, no better than no change), and oxynitrides, the interface's own dipole and the other properties are unchecked.", "properties": {"barrier for holes": {"bar": "missed, with an error in a change of 0.63 eV, where 0.5 was allowed and predicting no change gives 1.03", "least_change_taken_as_resolved": "0.65 eV"}}, "failed": {"barrier for electrons": "an error in a change of 1.63 eV, against a bar of 0.50 and 1.60 for predicting no change"}}, "known_limit": "Against 12 measured cases on GaN and SiC, ten of this method's conduction edges were within about 0.8 eV, as often high as low. MgO's was about 3 eV too low, and that of an oxide of Al and Ti 1.5 eV too high. So a change in the barrier for electrons between insulators was no better than predicting none. Where our DFT code holds a lanthanide's 4f shell in the core, it uses pslibrary's PAW files with an added f projector. That projector was set by agreement with VASP, so a repeat in VASP isn't wholly independent.", "caveats": ["The learned potential treated Dy as Y. DFT has Dy with its 4f shell in the core, so the edges leave out any 4f levels.", "By our own rule, a cell is partly crystallised if its cations' strongest Bragg peak is over half a perfect crystal's. Glassy ones have 0.15 to 0.4 of it, and some lie between.", "The hybrid's gaps of these glasses can miss those of real films by about 2 eV either way. Silica's is 9.9 eV against a measured 8.9 (Afanas'ev and Stesmans, 2000), and MgO's barriers on GaN are 2.3 eV for holes and 0.1 for electrons, against a measured 1.2 and 2.8 (Supardan and colleagues, 2019)."], "quench_ps": 14.4, "partly_crystallised": false, "density_g_cm3": 7.344, "optical_permittivity_zz": 3.986, "gap_ev": {"r2scan": 4.064, "hse06": 5.144, "dielectric_dependent_pbe0": 5.921, "dielectric_dependent_pbe0_with_vibrations": 5.728}, "cations": {"Dy": {"anions_around": 6.167, "median_bond_angstrom": 2.269}, "Ta": {"anions_around": 5.708, "median_bond_angstrom": 1.957}}, "largest_force_left_ev_angstrom": 0.018, "structure_from_learned_potential": {"lattice_angstrom": [[11.268, 0.0, 0.0], [0.0, 11.268, 0.0], [0.0, 0.0, 11.268]], "sites_fractional": [["Dy", 0.9961, 0.7458, 0.1019], ["O", 0.06, 0.6588, 0.7708], ["O", 0.921, 0.2903, 0.5246], ["O", 0.0611, 0.2516, 0.9857], ["Ta", 0.4704, 0.6635, 0.8529], ["Ta", 0.752, 0.4241, 0.2618], ["Ta", 0.412, 0.9111, 0.2935], ["Ta", 0.3485, 0.1393, 0.0755], ["O", 0.2694, 0.5465, 0.1594], ["O", 0.7299, 0.6352, 0.9943], ["O", 0.8071, 0.8071, 0.1248], ["Ta", 0.9892, 0.9236, 0.3711], ["O", 0.8059, 0.5563, 0.3437], ["O", 0.8001, 0.4343, 0.1044], ["O", 0.3315, 0.5671, 0.8111], ["Ta", 0.9091, 0.7416, 0.7083], ["Ta", 0.2283, 0.9059, 0.8797], ["O", 0.4759, 0.5378, 0.3832], ["Dy", 0.2011, 0.4202, 0.0244], ["O", 0.2052, 0.174, 0.1971], ["O", 0.0674, 0.4387, 0.4167], ["O", 0.6368, 0.3171, 0.9997], ["O", 0.5981, 0.0235, 0.6627], ["O", 0.5316, 0.8067, 0.2219], ["O", 0.0594, 0.6461, 0.2533], ["Dy", 0.575, 0.834, 0.5976], ["O", 0.4899, 0.5953, 0.0109], ["O", 0.838, 0.5908, 0.7774], ["Ta", 0.7967, 0.6725, 0.4724], ["Ta", 0.5665, 0.1833, 0.3445], ["Dy", 0.001, 0.2304, 0.1767], ["O", 0.3128, 0.7705, 0.295], ["O", 0.0813, 0.4034, 0.1774], ["O", 0.9686, 0.0641, 0.8333], ["Ta", 0.2596, 0.752, 0.4654], ["Ta", 0.7312, 0.8128, 0.9708], ["O", 0.9773, 0.8856, 0.6689], ["Ta", 0.0376, 0.0485, 0.6764], ["O", 0.43, 0.1862, 0.2301], ["O", 0.9747, 0.1014, 0.3114], ["Ta", 0.0738, 0.3435, 0.5577], ["O", 0.9413, 0.6632, 0.5588], ["O", 0.7106, 0.5438, 0.5579], ["O", 0.7365, 0.153, 0.8461], ["O", 0.607, 0.5092, 0.1805], ["O", 0.5522, 0.0037, 0.3568], ["Ta", 0.147, 0.5151, 0.2858], ["O", 0.2439, 0.4387, 0.5913], ["O", 0.3549, 0.7979, 0.8638], ["O", 0.6923, 0.1726, 0.4718], ["O", 0.3109, 0.0309, 0.3802], ["O", 0.1401, 0.4574, 0.8499], ["Ta", 0.9674, 0.5112, 0.8446], ["O", 0.8177, 0.9896, 0.402], ["O", 0.6637, 0.3187, 0.6786], ["Ta", 0.649, 0.4922, 0.0169], ["Ta", 0.613, 0.4798, 0.6734], ["O", 0.4735, 0.4368, 0.603], ["O", 0.8486, 0.1051, 0.6295], ["O", 0.4333, 0.2548, 0.4423], ["O", 0.0358, 0.4659, 0.667], ["O", 0.1756, 0.2296, 0.4674], ["O", 0.8493, 0.176, 0.0504], ["O", 0.0814, 0.2125, 0.6814], ["O", 0.889, 0.3579, 0.8431], ["O", 0.2411, 0.6916, 0.6227], ["Ta", 0.2826, 0.1918, 0.3487], ["O", 0.9901, 0.5721, 0.9936], ["Ta", 0.6991, 0.1498, 0.6822], ["Dy", 0.706, 0.8808, 0.2813], ["O", 0.6956, 0.9762, 0.0072], ["Ta", 0.3756, 0.4394, 0.4587], ["O", 0.8815, 0.7876, 0.3678], ["Ta", 0.9258, 0.2071, 0.9055], ["O", 0.5914, 0.5073, 0.8425], ["O", 0.3327, 0.2878, 0.0123], ["O", 0.8578, 0.8146, 0.8693], ["Ta", 0.1954, 0.5534, 0.7121], ["O", 0.5287, 0.6598, 0.6909], ["O", 0.1231, 0.8433, 0.4485], ["Ta", 0.8654, 0.1543, 0.4382], ["O", 0.6564, 0.7641, 0.4314], ["O", 0.0166, 0.0503, 0.5065], ["O", 0.2584, 0.585, 0.4156], ["O", 0.287, 0.3763, 0.3269], ["O", 0.5872, 0.7875, 0.8823], ["O", 0.621, 0.3403, 0.3262], ["O", 0.3637, 0.973, 0.1533], ["Dy", 0.4433, 0.6266, 0.2087], ["O", 0.7596, 0.7717, 0.6292], ["O", 0.0355, 0.9015, 0.2193], ["Ta", 0.6632, 0.1477, 0.0271], ["O", 0.659, 0.1423, 0.1973], ["O", 0.501, 0.1156, 0.0051], ["O", 0.1154, 0.833, 0.9659], ["O", 0.1818, 0.9718, 0.7321], ["O", 0.2613, 0.0464, 0.9584], ["O", 0.849, 0.2879, 0.3064], ["O", 0.4017, 0.8355, 0.4931]]}, "structure_after_r2scan": {"lattice_angstrom": [[11.359, 0.239, -0.071], [0.239, 11.073, -0.116], [-0.071, -0.116, 11.55]], "sites_fractional": [["Dy", 0.9958, 0.7464, 0.0897], ["O", 0.0649, 0.6596, 0.7718], ["O", 0.9249, 0.2966, 0.5188], ["O", 0.0493, 0.2595, 0.9961], ["Ta", 0.473, 0.6632, 0.8549], ["Ta", 0.7467, 0.4263, 0.2613], ["Ta", 0.4138, 0.9099, 0.2858], ["Ta", 0.3487, 0.1399, 0.0745], ["O", 0.2599, 0.5444, 0.1626], ["O", 0.7378, 0.624, 0.9886], ["O", 0.8025, 0.8004, 0.1255], ["Ta", 0.9861, 0.9204, 0.366], ["O", 0.7976, 0.555, 0.3531], ["O", 0.8017, 0.4293, 0.1113], ["O", 0.342, 0.569, 0.798], ["Ta", 0.9121, 0.7447, 0.715], ["Ta", 0.2238, 0.9077, 0.8792], ["O", 0.4721, 0.5305, 0.3724], ["Dy", 0.1793, 0.4229, 0.0301], ["O", 0.2024, 0.1676, 0.194], ["O", 0.066, 0.4548, 0.4222], ["O", 0.6418, 0.3167, 0.9989], ["O", 0.604, 0.0278, 0.6633], ["O", 0.5341, 0.7952, 0.2239], ["O", 0.0501, 0.6485, 0.2438], ["Dy", 0.5751, 0.8378, 0.6029], ["O", 0.4889, 0.5939, 0.0097], ["O", 0.8476, 0.593, 0.7805], ["Ta", 0.8007, 0.6716, 0.4824], ["Ta", 0.5673, 0.1824, 0.3412], ["Dy", 0.9945, 0.2268, 0.1821], ["O", 0.3186, 0.772, 0.3022], ["O", 0.0752, 0.4001, 0.1907], ["O", 0.9801, 0.0811, 0.8305], ["Ta", 0.2637, 0.7542, 0.4707], ["Ta", 0.7332, 0.8059, 0.9734], ["O", 0.9675, 0.8938, 0.685], ["Ta", 0.0387, 0.0535, 0.6733], ["O", 0.4262, 0.1838, 0.2277], ["O", 0.983, 0.1024, 0.3205], ["Ta", 0.0767, 0.3467, 0.5494], ["O", 0.9443, 0.6634, 0.5675], ["O", 0.7169, 0.5433, 0.5676], ["O", 0.7417, 0.1541, 0.8497], ["O", 0.6091, 0.5175, 0.1776], ["O", 0.5532, 0.0009, 0.3495], ["Ta", 0.1417, 0.519, 0.2881], ["O", 0.2455, 0.4353, 0.5865], ["O", 0.3546, 0.7994, 0.8673], ["O", 0.6913, 0.1778, 0.4614], ["O", 0.3164, 0.0296, 0.3771], ["O", 0.1554, 0.4565, 0.8466], ["Ta", 0.9775, 0.5052, 0.8379], ["O", 0.8168, 0.9954, 0.3845], ["O", 0.6557, 0.3196, 0.6794], ["Ta", 0.6489, 0.4915, 0.017], ["Ta", 0.6111, 0.4891, 0.6723], ["O", 0.4758, 0.4525, 0.5923], ["O", 0.8483, 0.1183, 0.6279], ["O", 0.4346, 0.2564, 0.4359], ["O", 0.0407, 0.4618, 0.6709], ["O", 0.169, 0.2286, 0.4525], ["O", 0.8468, 0.1684, 0.0557], ["O", 0.0944, 0.2104, 0.665], ["O", 0.8884, 0.3601, 0.8423], ["O", 0.2338, 0.6907, 0.6194], ["Ta", 0.2799, 0.1917, 0.3391], ["O", 0.0063, 0.5611, 0.9892], ["Ta", 0.7015, 0.1533, 0.6919], ["Dy", 0.7056, 0.8679, 0.2878], ["O", 0.7002, 0.9759, 0.9961], ["Ta", 0.3762, 0.4394, 0.4534], ["O", 0.8809, 0.7838, 0.3787], ["Ta", 0.9171, 0.2109, 0.9148], ["O", 0.5937, 0.5081, 0.8418], ["O", 0.3216, 0.2913, 0.0213], ["O", 0.8651, 0.8064, 0.8833], ["Ta", 0.2014, 0.551, 0.7104], ["O", 0.5345, 0.6647, 0.6961], ["O", 0.1248, 0.845, 0.4425], ["Ta", 0.864, 0.1577, 0.4389], ["O", 0.6593, 0.7681, 0.4425], ["O", 0.0056, 0.0412, 0.5094], ["O", 0.2583, 0.5871, 0.4149], ["O", 0.2814, 0.3759, 0.3263], ["O", 0.5881, 0.7844, 0.8894], ["O", 0.6157, 0.3379, 0.3082], ["O", 0.3655, 0.9659, 0.1468], ["Dy", 0.4354, 0.6207, 0.2055], ["O", 0.7613, 0.7735, 0.6373], ["O", 0.023, 0.8974, 0.2152], ["Ta", 0.6623, 0.1436, 0.0318], ["O", 0.655, 0.134, 0.1933], ["O", 0.5004, 0.1187, 0.0061], ["O", 0.1163, 0.837, 0.966], ["O", 0.179, 0.967, 0.7307], ["O", 0.2622, 0.0486, 0.9569], ["O", 0.8442, 0.2858, 0.3086], ["O", 0.4026, 0.83, 0.5076]]}, "run_times": ["r²SCAN and HSE06 on the channel's crystal in our DFT code (8 atoms): 8 s on 16 vCPUs (Intel Xeon).", "melt, quench and vibrations of the glass with PET-MAD, 6 runs (99 atoms): 904 to 1,791 s each on 4 vCPUs (AMD EPYC, Intel Xeon).", "r²SCAN relaxation of the glass in our DFT code, 6 runs (99 atoms): 197 to 873 s each on 16 vCPUs (Intel Xeon).", "levels of the glass in our DFT code, once with HSE06 and twice with dielectric-dependent PBE0, 6 runs (99 atoms): 336 to 474 s each on 16 vCPUs (Intel Xeon).", "melt and quench of the insulator on the channel with PET-MAD, 10 runs (279 atoms): 509 to 1,966 s each on 16 vCPUs (AMD EPYC, Intel Xeon).", "r²SCAN relaxation of the stack in our DFT code, 10 runs (375 atoms): 226 to 794 s each on 16 vCPUs (Intel Xeon)."]}